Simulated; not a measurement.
{"formula": "ScRh6Si4", "space_group": "P-6m2", "property": "electric field gradients and quadrupole couplings", "method": {"name": "r²SCAN", "program": "dft", "known_error": "In our tests on 74 crystals, 83 quadrupole couplings of various elements lay typically 10% from the measured ones, and within 25% four times in five, though small ones can be far off."}, "notes": ["The gradients are for atoms at rest. Vzz is the tensor's principal value of largest size. A coupling is the size of eQVzz/h, for the isotope's tabulated quadrupole moment Q (Stone, IAEA, INDC(NDS)-0833, 2021). A site's number counts its element's sites in the structure's order."], "caution": "Some of these results are doubtful; see the notes after them.", "structure": {"cell": {"a": 6.957, "c": 3.691}, "sites": [["Sc", "1a", 0, 0, 0], ["Rh", "3j", 0.5332, 0.4668, 0], ["Rh", "3k", 0.1959, 0.8041, 0.5], ["Si", "1c", "1/3", "2/3", 0], ["Si", "3k", 0.8024, 0.1976, 0.5]], "relaxed_in": "r²SCAN", "starting_structure": "a calculated one from the Open Quantum Materials Database"}, "values": {"sites": {"Sc": {"Vzz_1e21_V_per_m2": -2.11, "asymmetry": 0.0, "Vzz_axis": "along c", "isotope": "45Sc", "quadrupole_coupling_size_MHz": 11.2, "highest_NQR_line_MHz": 2.41}, "Rh1": {"Vzz_1e21_V_per_m2": 5.9, "asymmetry": 0.52}, "Rh2": {"Vzz_1e21_V_per_m2": -6.19, "asymmetry": 0.49}, "Si1": {"Vzz_1e21_V_per_m2": 0.9, "asymmetry": 0.0}, "Si2": {"Vzz_1e21_V_per_m2": 3.31, "asymmetry": 0.62}}}, "ground_state": {"method": "r²SCAN", "program": "dft", "energy_above_hull_meV_per_atom": 0, "magnetic_order": "none"}, "notes_on_the_results": {"notes": ["At Rh1, Rh2, Si1 and Si2, a coarser mesh of k-points may change the gradient by up to a quarter, or by 0.04 × 10²¹ V/m² where it is small."]}, "run_times": {"this_property": ["r²SCAN single point with electric field gradients, 2 runs (11 atoms): 27 s (686 k-points) and 38 s (1,377 k-points) on 4 vCPUs (AMD EPYC)."]}}